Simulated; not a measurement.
{"material": "amorphous SiO₂/largely crystalline HfO₂ with an oxide layer of 50% Ge and 50% Pm", "family": "dipole layers between amorphous silica and largely crystalline hafnia", "design": {"dopant": "Pm", "codopant": "Ge", "share": 50}, "added_cations_1e14_per_cm2": {"Ge": 3.63, "Pm": 3.63}, "method": "Learned potentials made this structure. NEP89 quenched the two films, and PET-MAD relaxed them, and then, with every mass set to 25 u, melted the middle of the stack at 5000 K, held it at 3200 K for 4.5 ps, cooled it to 1400 K in 9 ps and then to 100 K, and relaxed it. r²SCAN in our DFT code at 500 eV (PAW, Γ point, dipole correction) then relaxed it for up to 12 steps, towards 0.12 eV/Å. Atoms tagged 0 stayed where the potentials put them, and those tagged 2 moved as one body. The undoped stacks' and crystalline oxides' values were calculated beforehand in our DFT code, with the same PAW files. A threshold shift is the vacuum step of a blank, which is the same stack with a layer of HfO₂, less this stack's. The learned potential is poor for open 4f shells, so it melted La in place of Pm, and only the DFT relaxation tells the two apart. There Pm is trivalent, with its 4f electrons held in the core, so their levels are left out of the gap.", "check_against_measurements": "This method missed its check: for six elements, differences between mean shifts were 0.32 V off, where 0.25 was allowed and predicting no change gives 0.44. That supports a large change's direction, and not its size. The other quantities are unchecked. No measured shift was compared for Ge. No measured shift was compared for Pm.", "limits": "There is no silicon channel, gate metal or fixed charge, and the layer was put at the interface by hand. The potentials have no explicit long-range electrostatics. PET-MAD's energies favour large dipoles more than r²SCAN's do, so it probably exaggerates differences between layers. The slab's free faces can set its gap. The melt's height is fixed by an assumed volume for each oxide, which the added thickness mostly repeats.", "note": "This is one small glass. Its step scatters from glass to glass by 0.6 to 1.2 V, depending on the layer, so only the mean of many is a prediction. A state's shares are as our DFT code divides it among the atoms, and another division would give other shares.", "caution": "Some of these results are doubtful; see the notes after them.", "zero_of_the_shifts": "The blank only adds HfO₂ to HfO₂, which should shift nothing, yet its vacuum step lies 0.26 ± 0.05 V from that of the stack with no layer, for an unknown cause. So the zero of these shifts is unsure by about that much, and those from the blank were mostly more negative than the measured ones. This layer's mean shift is negative from the blank and positive from the stack with no layer, so the calculation doesn't show which way it moves a threshold.", "threshold_shift_of_all_cells_V": {"mean": -0.233, "standard_error": 0.072, "cells": 126, "mean_from_the_stack_with_no_layer": 0.036}, "r2SCAN": {"vacuum_step_hafnia_less_silica_eV": -0.851, "slab_gap_eV": 4.532, "highest_filled_state_shares": {"Si": 0.0, "O": 0.95, "Hf": 0.04, "Ge": 0.0, "Pm": 0.0}, "lowest_empty_state_shares": {"Si": 0.01, "O": 0.45, "Hf": 0.47, "Ge": 0.02, "Pm": 0.05}, "threshold_shift_V": -1.062, "largest_force_left_eV_per_angstrom": 0.117, "dopants": {"Ge": {"effective_coordination_number": 4.07, "oxygen_bond_angstrom": 1.77, "share_of_its_oxygens_on_Si": 0.29, "share_of_its_oxygens_on_Hf": 0.41}, "Pm": {"effective_coordination_number": 5.43, "oxygen_bond_angstrom": 2.387, "share_of_its_oxygens_on_Si": 0.32, "share_of_its_oxygens_on_Hf": 0.5}}, "Si_O_Si_bridges": 44, "oxygens_on_one_Si": 8, "O_O_bonds": 0}, "structure_from_the_learned_potentials": {"cell_angstrom": [10.5, 10.5, 29.0], "elements": "Si Si O O O O Si Si O Si Si Si O O Si O O O O O Si Si Si O Si Si O O Si Si O Si O O O O O Si Si O O O O O O O O O O O Si O Si O O O Si O O O Si O O O O O O O O Si Si O O O O O O O O Hf Hf O Hf Hf O O Hf O O Hf Hf O O O Hf O O O O O O O Hf O O Hf Hf Hf Hf O O Hf Hf O O O Hf Hf O O O O O O Hf O O Hf Hf O O O O Hf O O Hf O O O Hf O Hf O O O O Ge O Pm Ge O O O Pm Pm O O O O Ge O O Ge O Pm", "tags": "0101000101110111110101010110000011101111000110111011010110100001100110101222221122222221122112121212111111122221122122211121221212122111112211111111111111111111111111", "positions_angstrom": [[0.085, 1.847, 6.112], [1.018, 8.03, 9.033], [5.733, 1.923, 8.774], [1.686, 1.871, 10.835], [9.48, 2.924, 5.481], [9.494, 8.159, 6.052], [8.336, 3.964, 6.108], [10.224, 9.461, 10.92], [6.788, 7.422, 5.822], [3.148, 2.472, 10.983], [6.829, 1.901, 9.974], [4.65, 0.967, 14.789], [6.843, 3.628, 5.533], [4.136, 1.236, 11.292], [4.65, 7.702, 11.222], [5.439, 3.809, 13.326], [5.834, 6.606, 11.482], [10.166, 9.13, 12.502], [8.656, 5.58, 6.003], [9.089, 8.28, 14.796], [0.212, 9.227, 6.403], [0.105, 1.978, 10.994], [4.4, 2.756, 8.38], [2.808, 0.791, 18.202], [8.275, 7.118, 6.484], [8.916, 7.26, 9.471], [1.129, 8.832, 10.434], [4.267, 8.167, 5.041], [3.259, 9.254, 5.791], [3.869, 7.798, 8.159], [1.657, 8.867, 5.68], [5.261, 3.991, 5.794], [7.665, 2.659, 13.461], [8.262, 6.24, 10.515], [3.233, 4.715, 14.495], [4.216, 2.88, 5.169], [5.164, 9.202, 11.508], [5.298, 0.234, 11.845], [7.377, 6.486, 11.843], [3.598, 3.264, 9.654], [1.594, 2.156, 5.563], [10.28, 0.24, 5.916], [2.362, 7.375, 8.587], [4.585, 7.764, 9.588], [10.056, 0.516, 10.611], [8.092, 7.309, 8.104], [8.211, 1.691, 9.19], [5.978, 1.551, 15.548], [6.753, 3.254, 10.947], [3.715, 9.208, 7.361], [6.854, 3.689, 12.512], [8.987, 8.734, 10.154], [5.203, 6.975, 5.72], [7.575, 5.128, 12.714], [8.313, 3.641, 7.688], [5.322, 0.31, 13.444], [8.808, 8.877, 13.335], [0.012, 2.103, 7.714], [10.438, 6.822, 9.134], [4.516, 6.73, 7.16], [3.172, 1.799, 5.84], [5.078, 5.465, 5.094], [3.427, 1.845, 7.451], [3.12, 3.623, 12.103], [10.046, 3.155, 10.001], [3.462, 0.288, 5.284], [4.916, 3.97, 7.406], [3.095, 5.934, 16.677], [6.643, 0.716, 11.061], [9.313, 2.744, 8.582], [3.828, 3.576, 13.535], [0.502, 9.185, 8.022], [8.11, 0.91, 18.286], [4.315, 4.308, 22.147], [1.839, 2.552, 23.904], [4.648, 6.057, 23.958], [9.898, 2.55, 23.959], [1.839, 6.055, 23.905], [1.485, 3.113, 16.08], [9.43, 5.875, 18.278], [3.205, 9.554, 22.431], [7.088, 9.556, 23.903], [5.793, 7.803, 23.533], [0.541, 4.3, 23.534], [4.315, 0.805, 22.147], [1.787, 7.805, 21.946], [0.54, 7.801, 23.533], [0.358, 5.928, 19.983], [7.638, 8.757, 17.951], [0.544, 0.8, 23.534], [8.456, 9.553, 22.431], [0.368, 2.532, 20.239], [5.6, 6.199, 19.974], [9.568, 0.802, 22.146], [4.192, 2.528, 18.58], [7.038, 7.801, 21.946], [5.33, 0.759, 18.271], [1.839, 9.553, 23.904], [0.462, 9.635, 20.075], [7.089, 6.056, 23.906], [9.486, 1.407, 15.273], [3.01, 9.748, 20.301], [6.737, 4.418, 19.811], [5.687, 2.581, 19.988], [2.779, 4.192, 18.376], [1.309, 7.732, 19.901], [1.436, 4.25, 19.874], [3.204, 6.057, 22.432], [5.79, 0.803, 23.534], [4.647, 9.554, 23.958], [7.085, 2.553, 23.903], [4.087, 9.59, 18.628], [9.473, 9.68, 18.643], [9.898, 6.051, 23.956], [1.788, 4.304, 21.948], [5.61, 9.451, 19.99], [8.454, 2.551, 22.432], [8.455, 6.052, 22.431], [4.645, 2.557, 23.959], [8.166, 9.577, 20.309], [2.954, 2.492, 20.266], [8.184, 10.405, 13.481], [9.565, 4.299, 22.147], [8.164, 2.523, 20.351], [3.205, 2.556, 22.431], [7.037, 0.803, 21.947], [0.162, 0.97, 18.263], [5.79, 4.305, 23.535], [9.41, 2.533, 18.782], [7.035, 4.305, 21.948], [8.147, 6.062, 20.105], [1.788, 0.806, 21.946], [9.566, 7.802, 22.144], [6.843, 7.834, 19.709], [6.145, 8.674, 15.495], [2.854, 6.022, 20.279], [6.736, 0.782, 19.832], [0.019, 4.15, 18.288], [4.316, 7.806, 22.145], [9.898, 9.551, 23.958], [1.564, 0.85, 19.866], [7.971, 3.942, 18.187], [3.954, 6.087, 18.59], [1.569, 8.26, 15.067], [5.32, 4.417, 18.294], [2.741, 7.929, 18.481], [3.526, 7.346, 12.296], [0.051, 7.984, 15.826], [5.633, 6.092, 15.594], [1.44, 0.872, 16.041], [2.784, 4.229, 16.281], [7.825, 7.832, 12.613], [5.235, 7.75, 17.962], [10.281, 6.424, 16.522], [3.642, 7.348, 14.611], [7.53, 10.407, 16.069], [3.604, 2.093, 14.156], [3.695, 10.448, 15.596], [10.211, 2.158, 12.565], [10.07, 7.774, 18.748], [6.431, 7.359, 16.585], [7.543, 6.247, 17.362], [10.25, 9.499, 16.723], [8.983, 1.534, 13.64], [4.174, 3.101, 16.552], [6.401, 4.019, 16.183]]}, "structure_after_r2SCAN": {"cell_angstrom": [10.5, 10.5, 29.0], "elements": "Si Si O O O O Si Si O Si Si Si O O Si O O O O O Si Si Si O Si Si O O Si Si O Si O O O O O Si Si O O O O O O O O O O O Si O Si O O O Si O O O Si O O O O O O O O Si Si O O O O O O O O Hf Hf O Hf Hf O O Hf O O Hf Hf O O O Hf O O O O O O O Hf O O Hf Hf Hf Hf O O Hf Hf O O O Hf Hf O O O O O O Hf O O Hf Hf O O O O Hf O O Hf O O O Hf O Hf O O O O Ge O Pm Ge O O O Pm Pm O O O O Ge O O Ge O Pm", "tags": "0101000101110111110101010110000011101111000110111011010110100001100110101222221122222221122112121212111111122221122122211121221212122111112211111111111111111111111111", "positions_angstrom": [[0.085, 1.847, 6.112], [1.029, 8.052, 9.055], [5.733, 1.923, 8.774], [1.728, 2.033, 10.682], [9.48, 2.924, 5.481], [9.494, 8.159, 6.052], [8.336, 3.964, 6.108], [10.25, 9.572, 10.887], [6.788, 7.422, 5.822], [3.168, 2.612, 11.002], [6.806, 1.928, 10.013], [4.815, 1.215, 14.983], [6.843, 3.628, 5.533], [4.102, 1.373, 11.39], [4.572, 7.824, 11.212], [5.452, 3.873, 13.327], [5.865, 6.922, 11.608], [10.18, 9.268, 12.465], [8.656, 5.58, 6.003], [9.296, 8.796, 14.902], [0.212, 9.227, 6.403], [0.164, 2.11, 10.928], [4.4, 2.756, 8.38], [2.912, 1.487, 18.141], [8.275, 7.118, 6.484], [8.907, 7.363, 9.486], [1.149, 8.903, 10.422], [4.267, 8.167, 5.041], [3.259, 9.254, 5.791], [3.869, 7.798, 8.159], [1.657, 8.867, 5.68], [5.261, 3.991, 5.794], [7.797, 2.877, 13.45], [8.233, 6.44, 10.598], [3.298, 4.971, 14.444], [4.216, 2.88, 5.169], [4.864, 9.346, 11.68], [5.227, 0.361, 11.968], [7.395, 6.705, 11.952], [3.698, 3.367, 9.678], [1.594, 2.156, 5.563], [10.28, 0.24, 5.916], [2.362, 7.375, 8.587], [4.618, 7.884, 9.575], [10.128, 0.633, 10.59], [8.092, 7.309, 8.104], [8.204, 1.72, 9.242], [6.169, 1.883, 15.579], [6.761, 3.299, 10.97], [3.715, 9.208, 7.361], [6.874, 3.813, 12.518], [9.008, 8.869, 10.096], [5.203, 6.975, 5.72], [7.512, 5.289, 12.733], [8.313, 3.641, 7.688], [5.288, 0.514, 13.568], [8.871, 9.138, 13.397], [0.012, 2.103, 7.714], [10.424, 6.872, 9.187], [4.516, 6.73, 7.16], [3.172, 1.799, 5.84], [5.078, 5.465, 5.094], [3.427, 1.845, 7.451], [3.081, 3.673, 12.199], [10.038, 3.262, 9.951], [3.462, 0.288, 5.284], [4.916, 3.97, 7.406], [3.203, 6.43, 16.535], [6.56, 0.74, 11.098], [9.313, 2.744, 8.582], [3.849, 3.704, 13.61], [0.502, 9.185, 8.022], [8.242, 1.47, 18.189], [4.444, 4.949, 22.075], [1.967, 3.194, 23.833], [4.776, 6.699, 23.887], [10.026, 3.192, 23.888], [1.968, 6.696, 23.834], [1.555, 3.603, 16.13], [9.557, 6.523, 18.189], [3.333, 10.196, 22.36], [7.216, 10.198, 23.832], [5.921, 8.445, 23.462], [0.67, 4.941, 23.463], [4.444, 1.447, 22.076], [1.916, 8.447, 21.874], [0.669, 8.442, 23.462], [0.507, 6.56, 19.955], [7.89, 9.29, 17.903], [0.672, 1.442, 23.463], [8.584, 10.195, 22.36], [0.488, 3.144, 20.167], [5.727, 6.857, 19.853], [9.696, 1.443, 22.075], [4.33, 3.162, 18.585], [7.166, 8.442, 21.875], [5.448, 1.444, 18.261], [1.967, 10.194, 23.833], [0.598, 10.253, 20.052], [7.218, 6.698, 23.834], [9.718, 1.672, 15.194], [3.148, 10.379, 20.162], [6.866, 5.048, 19.727], [5.822, 3.235, 19.973], [2.887, 4.797, 18.311], [1.486, 8.356, 19.831], [1.537, 4.874, 19.818], [3.333, 6.698, 22.36], [5.919, 1.445, 23.462], [4.775, 10.195, 23.887], [7.214, 3.194, 23.832], [4.205, 10.252, 18.372], [9.658, 10.269, 18.608], [10.027, 6.693, 23.885], [1.916, 4.945, 21.877], [5.735, 10.057, 19.785], [8.583, 3.192, 22.361], [8.584, 6.693, 22.36], [4.773, 3.199, 23.888], [8.295, 10.222, 20.248], [3.074, 3.135, 20.23], [8.274, 10.685, 13.442], [9.694, 4.941, 22.076], [8.302, 3.136, 20.272], [3.334, 3.198, 22.36], [7.166, 1.444, 21.876], [0.296, 1.569, 18.194], [5.918, 4.946, 23.464], [9.531, 3.13, 18.702], [7.164, 4.947, 21.877], [8.271, 6.673, 19.984], [1.916, 1.448, 21.875], [9.695, 8.444, 22.073], [6.975, 8.49, 19.614], [6.54, 9.184, 15.327], [3.008, 6.656, 20.193], [6.87, 1.405, 19.754], [0.086, 4.786, 18.268], [4.445, 8.447, 22.074], [10.026, 10.193, 23.887], [1.703, 1.464, 19.81], [8.01, 4.447, 18.068], [4.079, 6.737, 18.476], [1.787, 8.639, 14.868], [5.436, 5.048, 18.23], [2.891, 8.532, 18.36], [3.388, 7.271, 12.111], [0.344, 8.519, 15.789], [5.682, 6.571, 15.415], [1.619, 1.405, 16.121], [2.876, 4.695, 16.31], [7.924, 7.972, 12.808], [5.396, 8.316, 17.747], [10.566, 6.986, 16.533], [3.595, 7.402, 14.372], [7.813, 10.852, 16.05], [3.631, 2.277, 14.397], [3.969, 10.791, 16.031], [10.344, 2.365, 12.495], [10.24, 8.374, 18.725], [6.532, 7.826, 16.368], [7.704, 6.725, 17.085], [10.661, 10.017, 16.739], [9.129, 1.774, 13.587], [4.343, 3.655, 16.53], [6.477, 4.58, 16.204]]}, "notes_on_the_results": {"known_limit": "Where our DFT code holds a lanthanide's 4f shell in the core, it uses pslibrary's PAW files with an added f projector. That projector was set by agreement with VASP, so a repeat in VASP isn't wholly independent. "}, "run_times": ["melt and quench of 2 cells with the learned potential PET-MAD, 64 runs (166 atoms): 2,229 to 7,440 s each on 4 vCPUs (AMD EPYC, Intel Xeon).", "r²SCAN relaxation in our DFT code, 127 runs (166 atoms): 146 to 2,264 s each on 16 vCPUs (AMD EPYC, Intel Xeon).", "HSE06 single point in our DFT code, 4 runs (166 atoms): 524 to 1,050 s each on 16 vCPUs (AMD EPYC, Intel Xeon)."]}